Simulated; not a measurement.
{"subject": "A step of wet etching: the Ge–O bond of Ge(OH)F₂–OGe(OH)₃, attacked in water by HF₂⁻, with 3 further water molecules", "context": "The cluster is a free molecule that stands for one site of GeO₂, with no lattice to hold it. The etchant is met in buffered and dilute HF. Clusters and etchants are crossed systematically, so this needn't be a workable etch, and one step's rate isn't a film's etch rate.", "cluster_smiles": "[OH][Ge]([OH])([OH])[O:2][Ge:1]([OH])([F])[F]", "etchant_smiles": "[F-:3].F", "numbered_atoms": "1 is the centre, 2 leaves it, and 3 or an atom like it attacks. Protons on N, O, S and halogens are free to move, so the names are of the starting forms.", "total_charge": -1, "method": {"search": "A learned potential (OrbMol-v2), with a correction for the solvent that we fitted to DFT, searched at random for the complexes, intermediates and saddles, with protons passing directly or by way of the other molecules. It kept only paths on which the named etchant breaks the named bond, though a water may bind the centre too, and which leave the cluster's other bonds whole. So an attack by another of the molecules, on another bond or on a capping group may be faster. Most of that search ran on a quicker network that we taught to copy the potential, which then refined the lowest. All structures are closed shells, so no path by way of radicals, or of the solid's own electrons and holes, was searched.", "structures_and_vibrations": "B3LYP-D4 in PySCF, in a C-PCM continuum of water with SMD's radii (but at least 2 Å for metals), then converged the lowest candidates, followed each saddle downhill to both its ends by relaxations in short steps, and gave the vibrations, by differences of its forces. Its basis is def2-SVP on H to F, and def2-TZVP on heavier atoms without the main groups' f functions, with diffuse functions on N, chalcogens and halogens. Every structure, vibration and energy here is from DFT or beyond. ", "energies": "Final energies are single points by PySCF, in the def2-TZVPD basis with density fitting, in SMD's continuum of water at 25 °C, with SMD18's radii for Br and I and at least 2 Å for each metal. Elements past Kr have def2's scalar-relativistic core potentials, and there is no other relativity, no spin–orbit coupling and no counterpoise correction. The second continuum is C-PCM, with 1.2 times the van der Waals radii (1.32 Å for H, and at least 2.4 Å for metals) and no surface tensions. The values in a vacuum are on the same structures. There most ions with two or more negative charges don't bind their last electrons, which only the basis holds in. CCSD(T) is a composite estimate of its basis limit in a vacuum, with ωB97M-V's solvation energy added: Hartree–Fock in quadruple zeta, MP2's correlation extrapolated from triple and quadruple zeta (both by PySCF), and Psi4's DLPNO-CCSD(T) less its local MP2 in triple zeta, with its normal cut-offs, but for a tight one on pairs and looser ones on triples. The bases are jun-cc-pV(n+d)Z for H, B to F and Al to Cl, cc-pwCVnZ for the d block, and aug-cc-pwCVnZ less its highest diffuse shell for the heavier p block, with core potentials from Cu on. The d block's outer cores and the heavier p block's d shells are correlated, and other cores are frozen. On 14 small reactions of ours, the local approximation was 0.014 eV (0.6% of their mean size) from canonical CCSD(T) on average, and at most 0.04 eV (3%), and bound every complex a little too weakly.", "charges_and_bond_orders": "Charges, Wiberg's bond orders (both in intrinsic atomic orbitals) and frontier levels are ωB97M-V's in SMD. Atoms are numbered by their lines in that point's own structure, and angles are in degrees.", "free_energies": "A free energy adds to each method's energy the zero-point and thermal terms of a rigid rotor and harmonic oscillator, with Grimme's free-rotor entropy for soft modes, at 1 mol/L. Each state is the lowest arrangement that was found for it, with no symmetry number or entropy of conformers, so values are for one bond. Changes of conformer and of hydrogen bonds, the moves of protons away from an intermediate's centre or within the reactants' and products' complexes, and a metal's uptake of water are all taken to be fast.", "barriers_and_rates": "The barrier is the largest rise in free energy along the path, from the separate reactants, their complex, or any intermediate that is reached before that rise's top. B3LYP-D4, with estimated thermal terms, judges which minima off the path are so reached. But where such a minimum seemed deep enough to raise the barrier, and its way in lay within about 30 kJ/mol of that top, ωB97M-V at 25 °C settles it for all methods. Every method's barrier is along the path that is lowest by ωB97M-V, which needn't be its own lowest. Rates are Eyring's, with no tunnelling or recrossing. The continuum is that of pure water at 25 °C at every temperature, which is a rough stand-in for a hot or concentrated bath, and its own entropy is counted in the energy. Bringing molecules together costs a gas's entropy here, so a barrier from the separate reactants probably grows too fast with temperature, by roughly 15 kJ/mol in 100 K, and these rates give no reliable activation energy."}, "known_errors": "These calculations missed their check against measurements, in every method. On 31 measured rates of molecules in water, ωB97M-V's barriers are 13 kJ/mol (17%) off on average, which is over a hundredfold in rate. It orders 49 of 53 clearly different pairs of molecules' rates rightly, but its differences are about as far off as the measured ones are large. Against 19 etch rates of Si, Ge and their compounds, each taken as one site's barrier, it's 27 kJ/mol (30%) off, and orders only 16 of 21 clear pairs rightly, so it doesn't predict selectivities. Its 22 activation energies are 30 kJ/mol (51%) too low on average. No molecule tested an oxidation, fluoride's attack on Si, or any bond of Si or Ge but Si–O, and nothing tested HfO₂, ZrO₂, a low-k film or any III–V compound but AlN. In our own tests, three new searches in place of the one, with an earlier and less thorough way of following them up, moved 102 barriers by 4 kJ/mol (6%) on average, 13 of them by over 10, and by at most 26. Converging and vibrating the structures again in a triple-zeta basis on every atom moved 21 smaller cases' barriers by 1.2 kJ/mol (1.4%) on average, and by at most 4. The forces leave out the grid's response. Adding it, on a finer grid, moved 34 structures' free energies by 0.3 kJ/mol on average (0.4% of a typical barrier), and by at most 3.", "separate_reactants": {"about": "The zero of every level is the cluster alone at 1 mol/L, and the etchant together with its waters at 1 mol/L, each in the continuum. The etchant's waters are arranged as in a further search, for forms with fewer hydrogen bonds, whose softer vibrations lower the free energy. ", "cluster": {"centre": "Ge6", "centre's_charge": 1.93, "centre's_neighbours": [{"atoms": "Ge6–O5", "group": "O(Ge), which leaves", "length_ang": 1.744, "bond_order": 0.81, "charge": -0.93, "hydrogen_bonds_accepted": 0}, {"atoms": "Ge6–O7", "group": "OH", "length_ang": 1.748, "bond_order": 0.84, "charge": -0.85, "hydrogen_bonds_accepted": 0, "angle_from_the_leaving_atom": 116}, {"atoms": "Ge6–F8", "group": "F", "length_ang": 1.743, "bond_order": 0.66, "charge": -0.56, "hydrogen_bonds_accepted": 0, "angle_from_the_leaving_atom": 109}, {"atoms": "Ge6–F9", "group": "F", "length_ang": 1.743, "bond_order": 0.66, "charge": -0.56, "hydrogen_bonds_accepted": 0, "angle_from_the_leaving_atom": 109}], "highest_filled_eV": -11.834, "lowest_empty_eV": 0.114}, "etchant_with_its_waters": {"molecules": "HF₂⁻ + 3 H₂O", "highest_filled_eV": -11.33, "imaginary_modes_counted_as_real_per_cm": ["52i"]}}, "mechanism": "associative: the centre takes a new group, and the bond breaks afterwards", "lowest_path_found": [{"point": "the reactants' complex", "molecules": "Ge₂H₄O₅F₂ + F⁻ + HF + 3 H₂O", "free_energy_at_25_C_kJ_per_mol": {"PBE0-D3(BJ)": 5.2, "r²SCAN-D4": -3.0, "LC-ωPBE-D3(BJ)": 17.1, "ωB97M-V in C-PCM": 13.6}, "energy_without_thermal_terms_by_ωB97M-V_kJ_per_mol": -72.1, "centre": "Ge6", "centre's_charge": 1.9, "centre's_neighbours": [{"atoms": "Ge6–O5", "group": "O(Ge), which leaves", "length_ang": 1.739, "bond_order": 0.82, "charge": -0.93, "hydrogen_bonds_accepted": 0}, {"atoms": "Ge6–O7", "group": "OH", "length_ang": 1.733, "bond_order": 0.89, "charge": -0.88, "hydrogen_bonds_accepted": 0, "angle_from_the_leaving_atom": 120}, {"atoms": "Ge6–F8", "group": "F", "length_ang": 1.749, "bond_order": 0.64, "charge": -0.56, "hydrogen_bonds_accepted": 0, "angle_from_the_leaving_atom": 106}, {"atoms": "Ge6–F9", "group": "F", "length_ang": 1.757, "bond_order": 0.63, "charge": -0.55, "hydrogen_bonds_accepted": 1, "angle_from_the_leaving_atom": 110}]}, {"point": "held point 1", "what": "No clearly lower saddle was found for this part, in which Ge6–O14 forms. So B3LYP-D4 held that bond at a series of lengths, and relaxed each structure from its neighbour, starting from an arrangement that the learned potential had searched for. This is that scan's highest point.", "scan's_lengths_ang": [1.99, 2.07, 2.22, 2.38, 2.54, 2.7, 2.87, 3.03, 3.19], "scan's_B3LYP-D4_energies_above_a_minimum_with_the_bond_whole_kJ_per_mol": [1.5, 0.3, 3.8, 9.2, 13.3, 16.7, 19.2, 20.5, 20.7], "free_energy_at_25_C_kJ_per_mol": {"ωB97M-V": 18.7, "PBE0-D3(BJ)": 12.6, "r²SCAN-D4": 4.3, "LC-ωPBE-D3(BJ)": 24.6, "ωB97M-V in C-PCM": 9.9}, "energy_without_thermal_terms_by_ωB97M-V_kJ_per_mol": -71.9, "centre": "Ge6", "centre's_charge": 1.9, "centre's_neighbours": [{"atoms": "Ge6–O5", "group": "O(Ge), which leaves", "length_ang": 1.737, "bond_order": 0.81, "charge": -0.92, "hydrogen_bonds_accepted": 0}, {"atoms": "Ge6–O7", "group": "OH", "length_ang": 1.739, "bond_order": 0.85, "charge": -0.84, "hydrogen_bonds_accepted": 1, "angle_from_the_leaving_atom": 122}, {"atoms": "Ge6–F8", "group": "F", "length_ang": 1.753, "bond_order": 0.63, "charge": -0.57, "hydrogen_bonds_accepted": 0, "angle_from_the_leaving_atom": 105}, {"atoms": "Ge6–F9", "group": "F", "length_ang": 1.746, "bond_order": 0.65, "charge": -0.56, "hydrogen_bonds_accepted": 0, "angle_from_the_leaving_atom": 108}, {"atoms": "Ge6–O14", "group": "OH₂", "length_ang": 3.19, "bond_order": 0.04, "charge": -0.83, "hydrogen_bonds_accepted": 0, "angle_from_the_leaving_atom": 76}]}, {"point": "intermediate 1", "what": "an adduct", "molecules": "Ge₂H₆O₆F₂ + HF₂⁻ + 2 H₂O", "free_energy_at_25_C_kJ_per_mol": {"ωB97M-V": -3.2, "PBE0-D3(BJ)": -7.0, "r²SCAN-D4": -19.3, "LC-ωPBE-D3(BJ)": -0.4, "ωB97M-V in C-PCM": -13.5}, "energy_without_thermal_terms_by_ωB97M-V_kJ_per_mol": -93.7, "centre": "Ge6", "centre's_charge": 1.83, "centre's_neighbours": [{"atoms": "Ge6–O5", "group": "O(Ge), which leaves", "length_ang": 1.776, "bond_order": 0.73, "charge": -0.94, "hydrogen_bonds_accepted": 0}, {"atoms": "Ge6–O7", "group": "OH", "length_ang": 1.784, "bond_order": 0.76, "charge": -0.87, "hydrogen_bonds_accepted": 0, "angle_from_the_leaving_atom": 124}, {"atoms": "Ge6–F8", "group": "F", "length_ang": 1.777, "bond_order": 0.6, "charge": -0.59, "hydrogen_bonds_accepted": 0, "angle_from_the_leaving_atom": 112}, {"atoms": "Ge6–F9", "group": "F", "length_ang": 1.823, "bond_order": 0.54, "charge": -0.62, "hydrogen_bonds_accepted": 0, "angle_from_the_leaving_atom": 93}, {"atoms": "Ge6–O14", "group": "OH₂", "length_ang": 1.973, "bond_order": 0.43, "charge": -0.71, "hydrogen_bonds_accepted": 0, "angle_from_the_leaving_atom": 95}]}, {"point": "saddle 1", "what": "Between the two ends of its descents, Ge6–F11 forms and H21 moves from F11 to F10.", "unstable_mode_per_cm": "72i", "that_mode_mostly_changes": ["Ge6–F11"], "free_energy_at_25_C_kJ_per_mol": {"ωB97M-V": 6.6, "PBE0-D3(BJ)": 11.1, "r²SCAN-D4": -10.5, "LC-ωPBE-D3(BJ)": 16.9, "ωB97M-V in C-PCM": -5.7}, "energy_without_thermal_terms_by_ωB97M-V_kJ_per_mol": -84.6, "centre": "Ge6", "centre's_charge": 1.81, "centre's_neighbours": [{"atoms": "Ge6–O5", "group": "O(Ge), which leaves", "length_ang": 1.796, "bond_order": 0.71, "charge": -0.94, "hydrogen_bonds_accepted": 0}, {"atoms": "Ge6–O7", "group": "OH", "length_ang": 1.796, "bond_order": 0.74, "charge": -0.87, "hydrogen_bonds_accepted": 0, "angle_from_the_leaving_atom": 154}, {"atoms": "Ge6–F8", "group": "F", "length_ang": 1.781, "bond_order": 0.57, "charge": -0.6, "hydrogen_bonds_accepted": 0, "angle_from_the_leaving_atom": 101}, {"atoms": "Ge6–F9", "group": "F", "length_ang": 1.824, "bond_order": 0.53, "charge": -0.62, "hydrogen_bonds_accepted": 0, "angle_from_the_leaving_atom": 90}, {"atoms": "Ge6–F11", "group": "FH", "length_ang": 2.675, "bond_order": 0.09, "charge": -0.57, "hydrogen_bonds_accepted": 1, "angle_from_the_leaving_atom": 77}, {"atoms": "Ge6–O14", "group": "OH₂", "length_ang": 1.984, "bond_order": 0.43, "charge": -0.7, "hydrogen_bonds_accepted": 0, "angle_from_the_leaving_atom": 90}], "other_changing_bonds": [{"atoms": "F10–H21", "length_ang": 1.182, "bond_order": 0.37}, {"atoms": "F11–H21", "length_ang": 1.108, "bond_order": 0.44}]}, {"point": "intermediate 2", "what": "an adduct", "molecules": "Ge₂H₆O₆F₃⁻ + HF + 2 H₂O", "free_energy_at_25_C_kJ_per_mol": {"ωB97M-V": -27.9, "PBE0-D3(BJ)": -18.0, "r²SCAN-D4": -43.0, "LC-ωPBE-D3(BJ)": -16.7, "ωB97M-V in C-PCM": -39.0}, "energy_without_thermal_terms_by_ωB97M-V_kJ_per_mol": -119.0, "centre": "Ge6", "centre's_charge": 1.8, "centre's_neighbours": [{"atoms": "Ge6–O5", "group": "O(Ge), which leaves", "length_ang": 1.865, "bond_order": 0.57, "charge": -0.93, "hydrogen_bonds_accepted": 1}, {"atoms": "Ge6–O7", "group": "OH", "length_ang": 1.838, "bond_order": 0.64, "charge": -0.86, "hydrogen_bonds_accepted": 1, "angle_from_the_leaving_atom": 98}, {"atoms": "Ge6–F8", "group": "F", "length_ang": 1.842, "bond_order": 0.49, "charge": -0.61, "hydrogen_bonds_accepted": 0, "angle_from_the_leaving_atom": 90}, {"atoms": "Ge6–F9", "group": "F", "length_ang": 1.831, "bond_order": 0.52, "charge": -0.63, "hydrogen_bonds_accepted": 0, "angle_from_the_leaving_atom": 167}, {"atoms": "Ge6–F10", "group": "F", "length_ang": 1.824, "bond_order": 0.52, "charge": -0.63, "hydrogen_bonds_accepted": 0, "angle_from_the_leaving_atom": 90}, {"atoms": "Ge6–O14", "group": "OH₂", "length_ang": 2.081, "bond_order": 0.35, "charge": -0.68, "hydrogen_bonds_accepted": 0, "angle_from_the_leaving_atom": 86}]}, {"point": "saddle 2", "what": "Between the two ends of its descents, Ge6–O14 breaks.", "unstable_mode_per_cm": "73i", "that_mode_mostly_changes": ["Ge6–O14"], "free_energy_at_25_C_kJ_per_mol": {"ωB97M-V": -9.7, "PBE0-D3(BJ)": 0.7, "r²SCAN-D4": -21.3, "LC-ωPBE-D3(BJ)": 3.2, "ωB97M-V in C-PCM": -21.0}, "energy_without_thermal_terms_by_ωB97M-V_kJ_per_mol": -98.7, "centre": "Ge6", "centre's_charge": 1.84, "centre's_neighbours": [{"atoms": "Ge6–O5", "group": "O(Ge), which leaves", "length_ang": 1.809, "bond_order": 0.67, "charge": -0.92, "hydrogen_bonds_accepted": 1}, {"atoms": "Ge6–O7", "group": "OH", "length_ang": 1.799, "bond_order": 0.7, "charge": -0.85, "hydrogen_bonds_accepted": 1, "angle_from_the_leaving_atom": 110}, {"atoms": "Ge6–F8", "group": "F", "length_ang": 1.84, "bond_order": 0.5, "charge": -0.61, "hydrogen_bonds_accepted": 1, "angle_from_the_leaving_atom": 90}, {"atoms": "Ge6–F9", "group": "F", "length_ang": 1.787, "bond_order": 0.59, "charge": -0.59, "hydrogen_bonds_accepted": 0, "angle_from_the_leaving_atom": 142}, {"atoms": "Ge6–F10", "group": "F", "length_ang": 1.821, "bond_order": 0.53, "charge": -0.62, "hydrogen_bonds_accepted": 0, "angle_from_the_leaving_atom": 89}, {"atoms": "Ge6–O14", "group": "OH₂", "length_ang": 2.947, "bond_order": 0.07, "charge": -0.79, "hydrogen_bonds_accepted": 0, "angle_from_the_leaving_atom": 72}]}, {"point": "intermediate 3", "what": "an adduct", "molecules": "Ge₂H₄O₅F₃⁻ + HF + 3 H₂O", "free_energy_at_25_C_kJ_per_mol": {"ωB97M-V": -29.5, "PBE0-D3(BJ)": -28.7, "r²SCAN-D4": -43.9, "LC-ωPBE-D3(BJ)": -22.1, "ωB97M-V in C-PCM": -43.1}, "energy_without_thermal_terms_by_ωB97M-V_kJ_per_mol": -120.2, "centre": "Ge6", "centre's_charge": 1.86, "centre's_neighbours": [{"atoms": "Ge6–O5", "group": "O(Ge), which leaves", "length_ang": 1.799, "bond_order": 0.69, "charge": -0.92, "hydrogen_bonds_accepted": 1}, {"atoms": "Ge6–O7", "group": "OH", "length_ang": 1.794, "bond_order": 0.73, "charge": -0.84, "hydrogen_bonds_accepted": 1, "angle_from_the_leaving_atom": 122}, {"atoms": "Ge6–F8", "group": "F", "length_ang": 1.827, "bond_order": 0.53, "charge": -0.63, "hydrogen_bonds_accepted": 0, "angle_from_the_leaving_atom": 90}, {"atoms": "Ge6–F9", "group": "F", "length_ang": 1.846, "bond_order": 0.49, "charge": -0.62, "hydrogen_bonds_accepted": 0, "angle_from_the_leaving_atom": 91}, {"atoms": "Ge6–F10", "group": "F", "length_ang": 1.777, "bond_order": 0.6, "charge": -0.58, "hydrogen_bonds_accepted": 0, "angle_from_the_leaving_atom": 117}]}, {"point": "saddle 3", "what": "Between the two ends of its descents, Ge6–F11 forms and H22 moves from F11 to O13.", "unstable_mode_per_cm": "109i", "that_mode_mostly_changes": ["Ge6–F11"], "free_energy_at_25_C_kJ_per_mol": {"ωB97M-V": -10.8, "PBE0-D3(BJ)": -1.5, "r²SCAN-D4": -26.5, "LC-ωPBE-D3(BJ)": 1.7, "ωB97M-V in C-PCM": -15.3}, "energy_without_thermal_terms_by_ωB97M-V_kJ_per_mol": -102.9, "centre": "Ge6", "centre's_charge": 1.82, "centre's_neighbours": [{"atoms": "Ge6–O5", "group": "O(Ge), which leaves", "length_ang": 1.804, "bond_order": 0.7, "charge": -0.94, "hydrogen_bonds_accepted": 0}, {"atoms": "Ge6–O7", "group": "OH", "length_ang": 1.799, "bond_order": 0.74, "charge": -0.88, "hydrogen_bonds_accepted": 0, "angle_from_the_leaving_atom": 154}, {"atoms": "Ge6–F8", "group": "F", "length_ang": 1.858, "bond_order": 0.48, "charge": -0.62, "hydrogen_bonds_accepted": 0, "angle_from_the_leaving_atom": 90}, {"atoms": "Ge6–F9", "group": "F", "length_ang": 1.791, "bond_order": 0.56, "charge": -0.61, "hydrogen_bonds_accepted": 0, "angle_from_the_leaving_atom": 102}, {"atoms": "Ge6–F10", "group": "F", "length_ang": 1.845, "bond_order": 0.49, "charge": -0.6, "hydrogen_bonds_accepted": 1, "angle_from_the_leaving_atom": 89}, {"atoms": "Ge6–F11", "group": "F", "length_ang": 2.622, "bond_order": 0.11, "charge": -0.63, "hydrogen_bonds_accepted": 2, "angle_from_the_leaving_atom": 76}], "other_changing_bonds": [{"atoms": "F11–H22", "length_ang": 1.256, "bond_order": 0.31}, {"atoms": "O13–H22", "length_ang": 1.115, "bond_order": 0.52}]}, {"point": "intermediate 4", "what": "an adduct", "molecules": "Ge₂H₄O₅F₄²⁻ + H₃O⁺ + 2 H₂O", "free_energy_at_25_C_kJ_per_mol": {"ωB97M-V": -45.3, "PBE0-D3(BJ)": -36.4, "r²SCAN-D4": -63.4, "LC-ωPBE-D3(BJ)": -34.4, "ωB97M-V in C-PCM": -55.2}, "energy_without_thermal_terms_by_ωB97M-V_kJ_per_mol": -142.4, "centre": "Ge6", "centre's_charge": 1.82, "centre's_neighbours": [{"atoms": "Ge6–O5", "group": "O(Ge), which leaves", "length_ang": 1.88, "bond_order": 0.55, "charge": -0.93, "hydrogen_bonds_accepted": 1}, {"atoms": "Ge6–O7", "group": "OH", "length_ang": 1.884, "bond_order": 0.55, "charge": -0.82, "hydrogen_bonds_accepted": 1, "angle_from_the_leaving_atom": 91}, {"atoms": "Ge6–F8", "group": "F", "length_ang": 1.868, "bond_order": 0.46, "charge": -0.63, "hydrogen_bonds_accepted": 1, "angle_from_the_leaving_atom": 89}, {"atoms": "Ge6–F9", "group": "F", "length_ang": 1.83, "bond_order": 0.51, "charge": -0.64, "hydrogen_bonds_accepted": 0, "angle_from_the_leaving_atom": 91}, {"atoms": "Ge6–F10", "group": "F", "length_ang": 1.831, "bond_order": 0.52, "charge": -0.64, "hydrogen_bonds_accepted": 0, "angle_from_the_leaving_atom": 178}, {"atoms": "Ge6–F11", "group": "F", "length_ang": 1.861, "bond_order": 0.48, "charge": -0.62, "hydrogen_bonds_accepted": 1, "angle_from_the_leaving_atom": 90}]}, {"point": "saddle 4", "what": "Between the two ends of its descents, H20 moves from O12 to O5.", "unstable_mode_per_cm": "597i", "that_mode_mostly_changes": ["O5–H20", "O12–H20"], "free_energy_at_25_C_kJ_per_mol": {"ωB97M-V": -32.5, "PBE0-D3(BJ)": -25.1, "r²SCAN-D4": -51.8, "LC-ωPBE-D3(BJ)": -20.7, "ωB97M-V in C-PCM": -38.2}, "energy_without_thermal_terms_by_ωB97M-V_kJ_per_mol": -129.0, "centre": "Ge6", "centre's_charge": 1.82, "centre's_neighbours": [{"atoms": "Ge6–O5", "group": "O(Ge), which leaves", "length_ang": 1.957, "bond_order": 0.46, "charge": -0.86, "hydrogen_bonds_accepted": 1}, {"atoms": "Ge6–O7", "group": "OH", "length_ang": 1.858, "bond_order": 0.6, "charge": -0.87, "hydrogen_bonds_accepted": 1, "angle_from_the_leaving_atom": 92}, {"atoms": "Ge6–F8", "group": "F", "length_ang": 1.871, "bond_order": 0.46, "charge": -0.61, "hydrogen_bonds_accepted": 1, "angle_from_the_leaving_atom": 89}, {"atoms": "Ge6–F9", "group": "F", "length_ang": 1.826, "bond_order": 0.51, "charge": -0.64, "hydrogen_bonds_accepted": 0, "angle_from_the_leaving_atom": 90}, {"atoms": "Ge6–F10", "group": "F", "length_ang": 1.826, "bond_order": 0.52, "charge": -0.63, "hydrogen_bonds_accepted": 0, "angle_from_the_leaving_atom": 85}, {"atoms": "Ge6–F11", "group": "F", "length_ang": 1.831, "bond_order": 0.52, "charge": -0.64, "hydrogen_bonds_accepted": 0, "angle_from_the_leaving_atom": 174}], "other_changing_bonds": [{"atoms": "O5–H20", "length_ang": 1.236, "bond_order": 0.39}, {"atoms": "O12–H20", "length_ang": 1.188, "bond_order": 0.44}]}, {"point": "intermediate 5", "what": "an adduct", "molecules": "Ge₂H₅O₅F₄⁻ + 3 H₂O", "free_energy_at_25_C_kJ_per_mol": {"ωB97M-V": -44.7, "PBE0-D3(BJ)": -31.8, "r²SCAN-D4": -56.8, "LC-ωPBE-D3(BJ)": -29.8, "ωB97M-V in C-PCM": -54.4}, "energy_without_thermal_terms_by_ωB97M-V_kJ_per_mol": -143.4, "centre": "Ge6", "centre's_charge": 1.84, "centre's_neighbours": [{"atoms": "Ge6–O5", "group": "OH(Ge), which leaves", "length_ang": 2.007, "bond_order": 0.39, "charge": -0.79, "hydrogen_bonds_accepted": 0}, {"atoms": "Ge6–O7", "group": "OH", "length_ang": 1.847, "bond_order": 0.62, "charge": -0.86, "hydrogen_bonds_accepted": 1, "angle_from_the_leaving_atom": 92}, {"atoms": "Ge6–F8", "group": "F", "length_ang": 1.852, "bond_order": 0.48, "charge": -0.61, "hydrogen_bonds_accepted": 1, "angle_from_the_leaving_atom": 87}, {"atoms": "Ge6–F9", "group": "F", "length_ang": 1.837, "bond_order": 0.49, "charge": -0.6, "hydrogen_bonds_accepted": 1, "angle_from_the_leaving_atom": 87}, {"atoms": "Ge6–F10", "group": "F", "length_ang": 1.816, "bond_order": 0.54, "charge": -0.62, "hydrogen_bonds_accepted": 0, "angle_from_the_leaving_atom": 84}, {"atoms": "Ge6–F11", "group": "F", "length_ang": 1.815, "bond_order": 0.54, "charge": -0.63, "hydrogen_bonds_accepted": 0, "angle_from_the_leaving_atom": 174}]}, {"point": "saddle 5", "what": "Between the two ends of its descents, Ge6–O5 breaks.", "unstable_mode_per_cm": "41i", "that_mode_mostly_changes": ["O5–Ge6"], "free_energy_at_25_C_kJ_per_mol": {"ωB97M-V": -23.2, "PBE0-D3(BJ)": -13.9, "r²SCAN-D4": -33.1, "LC-ωPBE-D3(BJ)": -9.1, "ωB97M-V in C-PCM": -33.5}, "energy_without_thermal_terms_by_ωB97M-V_kJ_per_mol": -117.3, "centre": "Ge6", "centre's_charge": 1.9, "centre's_neighbours": [{"atoms": "Ge6–O5", "group": "OH(Ge), which leaves", "length_ang": 3.138, "bond_order": 0.04, "charge": -0.88, "hydrogen_bonds_accepted": 0}, {"atoms": "Ge6–O7", "group": "OH", "length_ang": 1.793, "bond_order": 0.73, "charge": -0.83, "hydrogen_bonds_accepted": 1, "angle_from_the_leaving_atom": 78}, {"atoms": "Ge6–F8", "group": "F", "length_ang": 1.775, "bond_order": 0.6, "charge": -0.58, "hydrogen_bonds_accepted": 0, "angle_from_the_leaving_atom": 67}, {"atoms": "Ge6–F9", "group": "F", "length_ang": 1.766, "bond_order": 0.6, "charge": -0.59, "hydrogen_bonds_accepted": 0, "angle_from_the_leaving_atom": 172}, {"atoms": "Ge6–F10", "group": "F", "length_ang": 1.835, "bond_order": 0.51, "charge": -0.59, "hydrogen_bonds_accepted": 1, "angle_from_the_leaving_atom": 86}, {"atoms": "Ge6–F11", "group": "F", "length_ang": 1.824, "bond_order": 0.52, "charge": -0.59, "hydrogen_bonds_accepted": 1, "angle_from_the_leaving_atom": 84}]}, {"point": "the products' complex", "molecules": "GeH₃O₂F₄⁻ + GeH₄O₄ + 2 H₂O", "free_energy_at_25_C_kJ_per_mol": {"ωB97M-V": -50.8, "PBE0-D3(BJ)": -41.4, "r²SCAN-D4": -63.8, "LC-ωPBE-D3(BJ)": -38.7, "ωB97M-V in C-PCM": -58.6}, "energy_without_thermal_terms_by_ωB97M-V_kJ_per_mol": -148.3, "centre": "Ge6", "centre's_charge": 1.84, "centre's_neighbours": [{"atoms": "Ge6–O5", "group": "OH(Ge), which leaves", "length_ang": 4.072, "bond_order": 0, "charge": -0.9, "hydrogen_bonds_accepted": 0}, {"atoms": "Ge6–O7", "group": "OH", "length_ang": 1.85, "bond_order": 0.61, "charge": -0.86, "hydrogen_bonds_accepted": 1}, {"atoms": "Ge6–F8", "group": "F", "length_ang": 1.823, "bond_order": 0.53, "charge": -0.63, "hydrogen_bonds_accepted": 0}, {"atoms": "Ge6–F9", "group": "F", "length_ang": 1.823, "bond_order": 0.53, "charge": -0.63, "hydrogen_bonds_accepted": 0}, {"atoms": "Ge6–F10", "group": "F", "length_ang": 1.828, "bond_order": 0.51, "charge": -0.64, "hydrogen_bonds_accepted": 0}, {"atoms": "Ge6–F11", "group": "F", "length_ang": 1.853, "bond_order": 0.47, "charge": -0.6, "hydrogen_bonds_accepted": 1}, {"atoms": "Ge6–O14", "group": "OH₂", "length_ang": 1.986, "bond_order": 0.42, "charge": -0.71, "hydrogen_bonds_accepted": 0}]}], "barrier": {"at_25_C_kJ_per_mol": {"ωB97M-V": 39.0, "PBE0-D3(BJ)": 34.2, "r²SCAN-D4": 40.9, "LC-ωPBE-D3(BJ)": 38.2, "ωB97M-V in C-PCM": 36.9}, "range_over_the_methods_kJ_per_mol": 6.7, "that_range_as_percent_of_ωB97M-V's_barrier": 17, "by_ωB97M-V_it_runs": "from intermediate 6, a side well that is reached more easily than that top, to saddle 5", "its_parts_by_ωB97M-V_kJ_per_mol": {"energy_in_a_vacuum": 2.4, "the_continuum": 40.3, "zero_point_energy": -3.5, "thermal_enthalpy": 0.2, "minus_T_times_entropy": -0.5}, "the_same_rise_by_the_structures'_B3LYP-D4_kJ_per_mol": 40.5}, "rates": [{"celsius": 25, "barrier_by_ωB97M-V_kJ_per_mol": 39.0, "log10_of_the_rate_per_second_with_1_mol_per_L_of_etchant": {"ωB97M-V": 6.0, "PBE0-D3(BJ)": 6.8, "r²SCAN-D4": 5.6, "LC-ωPBE-D3(BJ)": 6.1, "ωB97M-V in C-PCM": 6.3}}, {"celsius": 80, "barrier_by_ωB97M-V_kJ_per_mol": 39.2, "log10_of_the_rate_per_second_with_1_mol_per_L_of_etchant": {"ωB97M-V": 7.1, "PBE0-D3(BJ)": 7.8, "r²SCAN-D4": 6.8, "LC-ωPBE-D3(BJ)": 7.1, "ωB97M-V in C-PCM": 7.4}}], "another_path": {"mechanism": "associative: the centre takes a new group, and the bond breaks afterwards", "points": ["the reactants' complex", {"point": "saddle 6", "what": "Between the two ends of its descents, Ge6–F11 forms and H20 moves from O12 to F10.", "unstable_mode_per_cm": "56i", "that_mode_mostly_changes": ["Ge6–F11"], "free_energy_at_25_C_kJ_per_mol": {"ωB97M-V": 29.5, "PBE0-D3(BJ)": 21.1, "r²SCAN-D4": 7.2, "LC-ωPBE-D3(BJ)": 33.0, "ωB97M-V in C-PCM": 23.5}, "energy_without_thermal_terms_by_ωB97M-V_kJ_per_mol": -66.4, "centre": "Ge6", "centre's_charge": 1.88, "centre's_neighbours": [{"atoms": "Ge6–O5", "group": "O(Ge), which leaves", "length_ang": 1.747, "bond_order": 0.79, "charge": -0.92, "hydrogen_bonds_accepted": 1}, {"atoms": "Ge6–O7", "group": "OH", "length_ang": 1.73, "bond_order": 0.89, "charge": -0.88, "hydrogen_bonds_accepted": 0, "angle_from_the_leaving_atom": 120}, {"atoms": "Ge6–F8", "group": "F", "length_ang": 1.762, "bond_order": 0.62, "charge": -0.58, "hydrogen_bonds_accepted": 0, "angle_from_the_leaving_atom": 104}, {"atoms": "Ge6–F9", "group": "F", "length_ang": 1.749, "bond_order": 0.64, "charge": -0.56, "hydrogen_bonds_accepted": 0, "angle_from_the_leaving_atom": 113}, {"atoms": "Ge6–F11", "group": "F", "length_ang": 2.945, "bond_order": 0.06, "charge": -0.65, "hydrogen_bonds_accepted": 2, "angle_from_the_leaving_atom": 77}], "other_changing_bonds": [{"atoms": "F10–H20", "length_ang": 1.44, "bond_order": 0.2}, {"atoms": "O12–H20", "length_ang": 1.033, "bond_order": 0.64}]}, "intermediate 3", "saddle 3", "intermediate 4", "saddle 4", "intermediate 5", "saddle 5", "the products' complex"], "barrier_at_25_C_kJ_per_mol": {"ωB97M-V": 39.0, "PBE0-D3(BJ)": 34.2, "r²SCAN-D4": 40.9, "LC-ωPBE-D3(BJ)": 38.2, "ωB97M-V in C-PCM": 36.9}}, "other_minima": [{"point": "intermediate 6", "what": "an adduct", "molecules": "Ge₂H₅O₅F₄⁻ + 3 H₂O", "free_energy_at_25_C_kJ_per_mol": {"ωB97M-V": -62.2, "PBE0-D3(BJ)": -48.1, "r²SCAN-D4": -74.0, "LC-ωPBE-D3(BJ)": -47.3, "ωB97M-V in C-PCM": -70.4}, "energy_without_thermal_terms_by_ωB97M-V_kJ_per_mol": -160.0, "centre": "Ge6", "centre's_charge": 1.84, "centre's_neighbours": [{"atoms": "Ge6–O5", "group": "O(Ge), which leaves", "length_ang": 1.866, "bond_order": 0.58, "charge": -0.94, "hydrogen_bonds_accepted": 1}, {"atoms": "Ge6–O7", "group": "OH₂", "length_ang": 2.0, "bond_order": 0.41, "charge": -0.7, "hydrogen_bonds_accepted": 0, "angle_from_the_leaving_atom": 91}, {"atoms": "Ge6–F8", "group": "F", "length_ang": 1.847, "bond_order": 0.48, "charge": -0.61, "hydrogen_bonds_accepted": 1, "angle_from_the_leaving_atom": 91}, {"atoms": "Ge6–F9", "group": "F", "length_ang": 1.817, "bond_order": 0.53, "charge": -0.63, "hydrogen_bonds_accepted": 0, "angle_from_the_leaving_atom": 90}, {"atoms": "Ge6–F10", "group": "F", "length_ang": 1.816, "bond_order": 0.54, "charge": -0.63, "hydrogen_bonds_accepted": 0, "angle_from_the_leaving_atom": 92}, {"atoms": "Ge6–F11", "group": "F", "length_ang": 1.822, "bond_order": 0.53, "charge": -0.63, "hydrogen_bonds_accepted": 0, "angle_from_the_leaving_atom": 177}]}, {"point": "intermediate 7", "what": "an adduct", "molecules": "Ge₂H₇O₆F₃ + F⁻ + 2 H₂O", "free_energy_at_25_C_kJ_per_mol": {"ωB97M-V": -31.8, "PBE0-D3(BJ)": -24.9, "r²SCAN-D4": -51.1, "LC-ωPBE-D3(BJ)": -22.6, "ωB97M-V in C-PCM": -40.0}, "energy_without_thermal_terms_by_ωB97M-V_kJ_per_mol": -132.3, "centre": "Ge6", "centre's_charge": 1.82, "centre's_neighbours": [{"atoms": "Ge6–O5", "group": "O(Ge), which leaves", "length_ang": 1.831, "bond_order": 0.62, "charge": -0.94, "hydrogen_bonds_accepted": 1}, {"atoms": "Ge6–O7", "group": "OH₂", "length_ang": 1.976, "bond_order": 0.43, "charge": -0.71, "hydrogen_bonds_accepted": 0, "angle_from_the_leaving_atom": 90}, {"atoms": "Ge6–F8", "group": "F", "length_ang": 1.834, "bond_order": 0.51, "charge": -0.6, "hydrogen_bonds_accepted": 1, "angle_from_the_leaving_atom": 95}, {"atoms": "Ge6–F9", "group": "F", "length_ang": 1.82, "bond_order": 0.53, "charge": -0.62, "hydrogen_bonds_accepted": 0, "angle_from_the_leaving_atom": 173}, {"atoms": "Ge6–F11", "group": "F", "length_ang": 1.808, "bond_order": 0.55, "charge": -0.62, "hydrogen_bonds_accepted": 0, "angle_from_the_leaving_atom": 94}, {"atoms": "Ge6–O14", "group": "OH₂", "length_ang": 1.969, "bond_order": 0.44, "charge": -0.69, "hydrogen_bonds_accepted": 0, "angle_from_the_leaving_atom": 89}]}], "ways_into_side_wells": [{"from": "intermediate 3", "to": "intermediate 7", "point": "saddle 7", "what": "Between the two ends of its descents, Ge6–O14 forms and H15 moves from F10 to O7.", "unstable_mode_per_cm": "62i", "that_mode_mostly_changes": ["Ge6–O14"], "free_energy_at_25_C_kJ_per_mol": {"ωB97M-V": -9.4, "PBE0-D3(BJ)": -2.0, "r²SCAN-D4": -20.3, "LC-ωPBE-D3(BJ)": 0.7, "ωB97M-V in C-PCM": -22.4}, "energy_without_thermal_terms_by_ωB97M-V_kJ_per_mol": -89.5, "centre": "Ge6", "centre's_charge": 1.86, "centre's_neighbours": [{"atoms": "Ge6–O5", "group": "O(Ge), which leaves", "length_ang": 1.785, "bond_order": 0.71, "charge": -0.94, "hydrogen_bonds_accepted": 0}, {"atoms": "Ge6–O7", "group": "OH", "length_ang": 1.869, "bond_order": 0.58, "charge": -0.78, "hydrogen_bonds_accepted": 1, "angle_from_the_leaving_atom": 88}, {"atoms": "Ge6–F8", "group": "F", "length_ang": 1.77, "bond_order": 0.6, "charge": -0.59, "hydrogen_bonds_accepted": 0, "angle_from_the_leaving_atom": 111}, {"atoms": "Ge6–F9", "group": "F", "length_ang": 1.787, "bond_order": 0.59, "charge": -0.59, "hydrogen_bonds_accepted": 0, "angle_from_the_leaving_atom": 143}, {"atoms": "Ge6–F11", "group": "F", "length_ang": 1.829, "bond_order": 0.53, "charge": -0.6, "hydrogen_bonds_accepted": 0, "angle_from_the_leaving_atom": 91}, {"atoms": "Ge6–O14", "group": "OH₂", "length_ang": 3.334, "bond_order": 0.03, "charge": -0.85, "hydrogen_bonds_accepted": 0, "angle_from_the_leaving_atom": 73}], "other_changing_bonds": [{"atoms": "O7–H15", "length_ang": 1.299, "bond_order": 0.34}, {"atoms": "F10–H15", "length_ang": 1.07, "bond_order": 0.48}]}], "net_reaction": {"about": "That bond's reaction with the neutral reagent, between separate molecules in the continuum with no explicit water, each at 1 mol/L but for water, which is pure. Against eight measured equilibria, ωB97M-V's net reactions are 28 kJ/mol (109%) too favourable for the four in which HF replaces a borate's OH, and 6 (47%) off on average for the rest. Against the NBS tables (Wagman et al., J. Phys. Chem. Ref. Data 11, Suppl. 2, 1982), ωB97M-V in SMD hydrates a lone HF 14 kJ/mol (43%) too weakly, and a water 4 kJ/mol (16%) too strongly, which by itself makes the side with HF too high.", "smiles": "F + [OH][Ge]([OH])([OH])[O][Ge]([OH])([F])[F] >> [OH][Ge]([F])([F])[F] + [OH][Ge]([OH])([OH])[OH]", "free_energy_at_25_C_kJ_per_mol": {"ωB97M-V": -12.0, "PBE0-D3(BJ)": -10.8, "r²SCAN-D4": -14.8, "LC-ωPBE-D3(BJ)": -11.2, "CCSD(T)": -8.1, "ωB97M-V in C-PCM": -4.5}, "energy_without_thermal_terms_by_ωB97M-V_kJ_per_mol": -1.8}, "other_saddles_or_held_points": {"about": "These are the structures' own B3LYP-D4 energies, with no thermal terms, above the reactants' complex. None is on the paths above.", "list": [{"between": ["intermediate 6", "intermediate 4"], "is_a_saddle": true, "energy_kJ_per_mol": -45.9, "changing_bonds_ang": ["O–H 1.24", "O–H 1.17"]}, {"between": ["intermediate 6", "intermediate 5"], "is_a_saddle": true, "energy_kJ_per_mol": -26.3, "changing_bonds_ang": ["O–H 1.23", "O–H 1.79", "O–H 1.19"]}, {"between": ["intermediate 2", "an adduct"], "is_a_saddle": true, "energy_kJ_per_mol": -14.4, "changing_bonds_ang": ["O–H 1.18", "F–H 1.14", "O–H 1.24", "O–H 1.21"]}, {"between": ["intermediate 3", "an adduct"], "is_a_saddle": true, "energy_kJ_per_mol": -14.1, "changing_bonds_ang": ["O–H 1.19", "O–H 1.23"]}, {"between": ["the products' complex", "an adduct"], "is_a_saddle": true, "energy_kJ_per_mol": -0.3, "changing_bonds_ang": ["O–Ge 2.82"]}, {"between": ["intermediate 6", "an adduct"], "is_a_saddle": true, "energy_kJ_per_mol": 12.4, "changing_bonds_ang": ["Ge–F 3.19"]}]}, "starts_in_the_search": 9591, "series": ["Ge–OGe(OH)₃, with OH or F on the centre, in which what changes is the number of F groups on the centre", "M(OH)F₂–OM(OH)₃, in which what changes is the element M", "Ge(OH)F₂–OGe(OH)₃ with each etchant"], "structures_ang": {"the separate cluster": ["O 1.131 0.783 0.868", "Ge -0.602 0.961 0.509", "O -1.094 2.506 -0.176", "O -1.677 0.795 1.894", "O -0.863 -0.346 -0.683", "Ge 0.219 -1.614 -1.197", "O 1.834 -1.576 -0.527", "F -0.522 -3.158 -0.874", "F 0.297 -1.611 -2.938", "H 1.449 1.321 1.614", "H -0.600 2.736 -0.981", "H -1.491 0.001 2.423", "H 1.917 -0.797 0.069"], "the reactants' complex": ["O 0.064 2.094 -1.936", "Ge -0.597 1.285 -0.524", "O -1.782 2.408 0.131", "O -1.234 -0.310 -0.958", "O 0.683 1.069 0.727", "Ge 1.830 -0.195 1.057", "O 1.323 -1.852 1.029", "F 2.551 0.203 2.600", "F 3.212 -0.028 -0.015", "F -1.192 -1.960 1.002", "F -3.071 1.364 2.250", "O -1.626 -0.398 2.952", "O 2.138 0.563 -2.747", "O 0.516 -1.643 -2.641", "H 0.854 1.594 -2.286", "H -2.279 2.038 0.899", "H -1.279 -0.948 -0.180", "H 0.307 -1.942 1.024", "H -1.462 -1.036 2.184", "H -2.433 0.589 2.562", "H -0.758 -0.024 3.173", "H 1.624 -0.283 -2.773", "H 2.709 0.473 -1.966", "H 0.076 -1.851 -3.478", "H -0.175 -1.210 -2.086"], "held point 1": ["O -1.201 0.253 -1.786", "Ge -0.012 -1.049 -1.951", "O 1.658 -0.504 -2.003", "O -0.367 -2.062 -3.358", "O -0.321 -2.215 -0.634", "Ge -0.070 -2.257 1.084", "O 0.636 -0.928 1.956", "F 1.071 -3.560 1.356", "F -1.505 -2.917 1.828", "F -0.229 2.697 -1.557", "F 0.817 2.804 0.483", "O -0.619 1.370 2.168", "O 2.403 0.623 0.295", "O -2.452 -0.169 0.706", "H -0.799 1.159 -1.731", "H 1.947 -0.054 -1.152", "H -0.363 -1.559 -4.189", "H 0.087 -0.088 2.056", "H -1.947 0.445 1.275", "H -0.098 1.989 1.593", "H 1.895 1.464 0.372", "H -2.095 -0.002 -0.191", "H 1.958 0.025 0.928", "H 0.262 2.766 -0.600", "H -0.655 1.771 3.050"], "intermediate 1": ["O -0.251 0.051 -2.181", "Ge 0.967 -0.858 -1.278", "O 2.091 0.189 -0.385", "O 1.832 -1.917 -2.408", "O 0.273 -2.014 -0.138", "Ge -1.185 -2.043 0.877", "O -2.801 -1.560 0.296", "F -0.798 -2.439 2.565", "F -1.491 -3.811 0.555", "F 2.064 2.701 -1.047", "F 0.145 3.594 -0.188", "O 1.388 0.438 2.228", "O -1.544 1.620 -0.363", "O -1.023 -0.170 1.478", "H -0.781 0.643 -1.588", "H 2.085 1.140 -0.693", "H 2.405 -1.421 -3.015", "H -3.261 -2.327 -0.081", "H -0.103 0.067 1.837", "H 1.775 0.323 1.324", "H -0.971 2.430 -0.271", "H -1.263 0.527 0.789", "H -2.456 1.928 -0.470", "H 1.110 3.160 -0.618", "H 1.794 -0.253 2.774"], "saddle 1": ["O -1.401 -3.426 -1.482", "Ge -0.838 -1.804 -1.054", "O -1.531 -1.253 0.493", "O -1.321 -0.828 -2.449", "O 0.909 -1.840 -0.801", "Ge 2.070 -0.721 -0.010", "O 2.694 0.901 0.444", "F 3.036 -1.868 0.951", "F 3.154 -0.784 -1.476", "F -0.632 2.482 -0.178", "F 0.493 0.919 -1.415", "O -2.847 1.048 0.336", "O 0.276 1.967 2.274", "O 0.795 -0.455 1.486", "H -1.312 -4.059 -0.751", "H -2.086 -0.419 0.407", "H -0.801 0.001 -2.406", "H 3.359 1.178 -0.207", "H 0.686 0.500 1.822", "H -3.442 1.096 -0.428", "H -0.035 1.687 -0.817", "H -0.057 2.295 1.404", "H 1.059 2.505 2.469", "H -0.130 -0.773 1.268", "H -2.099 1.653 0.120"], "intermediate 2": ["O 0.534 2.792 -0.429", "Ge 1.006 1.454 0.653", "O 2.782 1.367 0.567", "O 0.658 1.861 2.334", "O 0.335 -0.105 0.151", "Ge -1.449 -0.410 -0.300", "O -2.039 -0.973 1.347", "F -1.836 1.346 0.106", "F -3.088 -0.549 -1.104", "F -1.016 -2.083 -0.881", "F 1.294 -0.728 -3.225", "O -0.836 -0.010 3.538", "O 2.112 -1.546 -1.145", "O -0.932 0.292 -2.189", "H -0.429 2.749 -0.566", "H 3.101 1.144 -0.323", "H 0.121 1.157 2.797", "H -2.102 -1.939 1.371", "H -0.108 -0.089 -2.591", "H -0.276 -0.712 3.902", "H 1.444 -1.091 -0.549", "H -1.652 0.121 -2.820", "H 1.960 -2.500 -1.049", "H -1.279 -0.416 2.744", "H 1.695 -1.133 -2.340"], "saddle 2": ["O 0.209 2.714 -0.304", "Ge 0.983 1.338 0.521", "O 2.648 1.262 -0.078", "O 1.118 1.577 2.263", "O 0.180 -0.213 0.164", "Ge -1.589 -0.566 0.021", "O -2.248 -1.067 1.619", "F -1.984 1.200 0.353", "F -2.932 -0.554 -1.157", "F -1.163 -2.232 -0.577", "F 2.291 0.030 -2.659", "O -0.878 0.321 3.596", "O 1.829 -1.823 -1.210", "O -0.639 0.408 -2.592", "H -0.758 2.591 -0.258", "H 2.671 0.999 -1.019", "H 0.389 1.112 2.759", "H -2.193 -2.029 1.737", "H 0.330 0.351 -2.679", "H -0.528 -0.318 4.234", "H 1.163 -1.365 -0.628", "H -0.980 -0.156 -3.302", "H 1.343 -2.537 -1.654", "H -1.380 -0.221 2.941", "H 2.120 -0.820 -2.089"], "intermediate 3": ["O -2.189 1.801 -2.101", "Ge -1.674 0.594 -0.912", "O -1.502 1.259 0.736", "O -2.926 -0.642 -1.006", "O -0.088 -0.134 -1.257", "Ge 1.436 0.741 -1.637", "O 2.546 1.344 -0.363", "F 2.328 -0.849 -1.761", "F 0.552 2.360 -1.576", "F 1.780 1.046 -3.354", "F -2.223 -2.763 0.528", "O 0.105 -2.398 0.274", "O 1.196 -1.396 2.491", "O 0.976 1.268 2.000", "H -1.467 2.440 -2.239", "H -2.313 1.668 1.079", "H -2.734 -1.419 -0.429", "H 3.241 0.687 -0.194", "H 0.145 -1.630 -0.347", "H 0.502 -2.056 1.128", "H -1.163 -2.619 0.442", "H 1.117 -0.412 2.370", "H 0.692 -1.596 3.294", "H 0.081 1.322 1.596", "H 1.584 1.382 1.239"], "saddle 3": ["O 2.270 -0.039 0.718", "Ge 1.040 -1.261 1.113", "O 0.383 -0.964 2.730", "O 1.753 -2.882 1.287", "O -0.294 -1.205 -0.054", "Ge -0.098 -1.404 -1.836", "O 0.336 -0.837 -3.488", "F 1.631 -2.033 -1.574", "F -0.761 -3.046 -2.099", "F -1.747 -0.611 -2.074", "F 0.935 0.953 -1.334", "O -2.847 1.099 -0.337", "O -0.527 2.200 0.056", "O -0.008 1.800 2.661", "H 1.957 0.435 -0.092", "H 0.185 -0.004 2.832", "H 2.050 -3.206 0.420", "H -0.294 2.053 1.016", "H -0.715 2.183 3.207", "H -1.461 1.824 -0.076", "H -3.483 1.662 -0.805", "H 0.163 1.614 -0.596", "H -2.555 0.426 -0.995", "H 0.806 2.239 2.958", "H 1.281 -0.995 -3.638"], "intermediate 4": ["O 0.638 -2.293 2.068", "Ge 1.096 -1.533 0.534", "O 1.876 -2.823 -0.408", "O 2.240 -0.217 0.961", "O -0.295 -0.907 -0.336", "Ge -0.120 -0.228 -2.081", "O -0.573 1.503 -1.492", "F 1.680 0.131 -1.738", "F -1.860 -0.663 -2.443", "F 0.086 0.398 -3.789", "F 0.431 -1.908 -2.664", "O -2.431 -0.348 1.154", "O -1.305 1.964 0.825", "O 0.810 1.741 2.312", "H 0.334 -1.647 2.727", "H 1.541 -2.756 -1.327", "H 2.441 0.255 0.129", "H -0.989 1.795 -0.187", "H 1.392 1.076 1.871", "H -1.711 -0.693 0.559", "H -3.258 -0.464 0.661", "H -0.472 1.919 1.411", "H -1.851 1.136 1.046", "H 1.341 2.549 2.379", "H -1.039 2.012 -2.172"], "saddle 4": ["O 1.831 -1.425 -1.927", "Ge 0.286 -0.792 -1.353", "O -0.751 -2.023 -0.623", "O -0.654 -0.204 -2.752", "O 0.542 0.548 -0.199", "Ge 2.045 0.762 1.036", "O 2.824 -0.831 0.480", "F 1.068 -0.155 2.342", "F 2.972 1.655 -0.259", "F 1.212 2.308 1.539", "F 3.352 1.091 2.274", "O -1.615 1.333 0.568", "O -1.409 -1.018 1.857", "O -2.868 1.163 -1.745", "H 2.437 -1.340 -1.142", "H -1.041 -1.754 0.285", "H 2.615 -1.535 1.112", "H -0.132 0.368 -3.341", "H -0.506 -0.764 2.162", "H -0.531 1.019 0.197", "H -1.845 0.551 1.131", "H -2.193 1.280 -0.256", "H -1.834 -1.482 2.594", "H -3.644 0.582 -1.761", "H -2.161 0.664 -2.216"], "intermediate 5": ["O -0.477 0.036 -3.008", "Ge -0.184 -0.861 -1.521", "O 1.386 -1.658 -1.556", "O -1.561 -1.930 -1.256", "O -0.129 0.305 -0.122", "Ge 1.270 0.676 1.268", "O 2.213 -0.842 0.802", "F 0.231 -0.301 2.451", "F 2.182 1.598 -0.032", "F 0.261 2.146 1.613", "F 2.436 1.159 2.572", "O -2.581 0.779 0.575", "O -1.911 -1.742 1.486", "O 1.467 1.954 -2.684", "H 0.188 0.773 -3.046", "H 1.836 -1.458 -0.683", "H 2.037 -1.542 1.449", "H -1.737 -2.002 -0.284", "H -1.111 -1.348 1.898", "H -1.061 0.604 0.162", "H -2.701 1.445 1.270", "H -2.650 -0.090 1.029", "H -2.239 -2.409 2.107", "H 1.133 2.861 -2.754", "H 1.703 1.846 -1.737"], "saddle 5": ["O -2.841 -1.159 -0.923", "Ge -1.078 -1.104 -0.773", "O -0.529 -2.777 -0.898", "O -0.490 -0.060 -2.092", "O -0.499 -0.478 0.790", "Ge 2.308 0.896 0.510", "O 2.053 0.255 -1.145", "F 1.632 1.053 2.145", "F 3.845 1.762 0.591", "F 3.016 -0.711 1.043", "F 1.328 2.359 0.037", "O -1.303 2.167 0.845", "O -3.526 1.483 -0.703", "O 1.860 -3.139 0.355", "H -3.202 -0.236 -0.865", "H 0.347 -2.910 -0.446", "H 2.430 -0.637 -1.226", "H 0.446 0.179 -1.889", "H -4.313 1.673 -0.170", "H -0.831 0.440 0.940", "H -0.415 2.441 0.534", "H -1.444 2.635 1.682", "H -2.768 1.802 -0.162", "H 1.728 -3.647 1.170", "H 2.245 -2.288 0.648"], "the products' complex": ["O -1.136 -1.068 2.133", "Ge -1.412 0.649 1.723", "O 0.129 1.512 1.509", "O -2.276 1.322 3.118", "O -2.419 0.689 0.285", "Ge 0.674 0.513 -2.358", "O -1.103 0.209 -1.943", "F 2.455 0.798 -2.622", "F 0.289 1.766 -3.625", "F 0.672 -0.834 -3.593", "F 0.706 1.823 -1.048", "O -0.515 -2.531 -0.115", "O 2.344 -0.135 1.286", "O 1.267 -0.835 -1.026", "H -0.506 -1.193 2.863", "H 0.306 1.686 0.550", "H -2.358 2.289 3.071", "H -1.431 -0.569 -2.417", "H 1.736 -0.514 -0.196", "H -1.899 0.497 -0.556", "H -0.757 -2.103 0.740", "H 3.145 0.409 1.242", "H 1.628 0.478 1.571", "H 0.562 -1.487 -0.717", "H -0.100 -3.373 0.127"], "saddle 6": ["O 1.698 1.342 -1.770", "Ge 0.640 2.039 -0.545", "O 1.230 3.621 -0.017", "O -1.005 2.390 -1.057", "O 0.533 0.887 0.837", "Ge 1.682 -0.170 1.621", "O 1.306 -1.840 1.868", "F 1.887 0.525 3.227", "F 3.312 0.031 1.020", "F -0.937 -2.623 1.053", "F 1.702 -1.141 -1.159", "O -0.508 -2.007 -1.298", "O -2.269 0.002 -1.343", "O -2.121 -0.244 1.330", "H 1.759 0.350 -1.622", "H 2.191 3.631 0.124", "H -1.514 1.563 -1.259", "H 0.389 -2.140 1.536", "H 0.511 -1.596 -1.258", "H -0.716 -2.326 -0.338", "H -1.148 -1.256 -1.461", "H -1.321 0.315 1.322", "H -3.133 -0.099 -1.770", "H -1.752 -1.162 1.322", "H -2.418 -0.093 -0.362"], "intermediate 6": ["O -0.195 -1.864 -0.914", "Ge -1.224 -1.271 0.423", "O -2.870 -1.052 -0.200", "O -1.429 -2.533 1.658", "O -0.534 0.179 1.144", "Ge -0.542 1.914 0.456", "O 0.677 1.367 -1.032", "F -1.959 1.509 -0.656", "F 0.954 2.300 1.413", "F -1.647 2.506 1.770", "F -0.507 3.575 -0.291", "O -0.399 -0.028 -3.013", "O 2.242 -0.678 -0.343", "O 1.804 -0.634 2.327", "H 0.743 -1.589 -0.770", "H -2.935 -0.135 -0.533", "H -0.582 -2.905 1.954", "H 1.337 0.665 -0.757", "H 2.257 0.060 2.829", "H -1.319 0.180 -3.239", "H -0.451 -0.808 -2.415", "H 3.142 -0.794 -0.681", "H 2.294 -0.696 0.647", "H 0.946 -0.233 2.045", "H 0.200 0.964 -1.821"], "intermediate 7": ["O 1.434 1.674 -2.747", "Ge 0.475 0.342 -2.069", "O -0.891 -0.029 -3.149", "O 1.644 -0.978 -1.987", "O -0.110 0.756 -0.449", "Ge -1.673 0.330 0.405", "O -1.314 -1.591 0.109", "F -2.684 0.322 -1.125", "F -3.109 -0.238 1.368", "F 0.958 -2.419 0.095", "F -2.089 2.057 0.743", "O 1.591 -0.812 2.062", "O 2.181 1.610 0.855", "O -0.682 0.268 2.105", "H 0.884 2.431 -3.003", "H -1.721 0.035 -2.631", "H 1.435 -1.581 -1.220", "H -0.321 -1.969 0.131", "H 0.247 -0.221 2.118", "H -1.883 -2.169 0.643", "H 1.479 -1.460 1.316", "H 1.304 1.441 0.437", "H 2.022 2.322 1.493", "H -1.223 -0.089 2.830", "H 2.045 -0.031 1.669"], "saddle 7": ["O -1.966 -0.864 1.509", "Ge -0.568 0.163 1.939", "O 0.013 -0.218 3.574", "O -0.974 1.875 1.979", "O 0.634 -0.071 0.667", "Ge 1.548 -1.546 0.249", "O 2.138 -0.655 -1.284", "F 3.124 -1.565 1.055", "F 1.477 -3.056 -0.705", "F 1.143 1.342 -2.080", "F 0.725 -2.460 1.604", "O -1.433 0.478 -2.584", "O -0.163 3.068 -0.317", "O -1.489 -1.893 -1.081", "H 1.588 0.440 -1.716", "H 0.261 -1.156 3.644", "H -0.685 2.327 1.138", "H -2.813 -0.509 1.825", "H -0.533 0.839 -2.446", "H 2.404 -1.250 -2.004", "H -2.020 1.115 -2.149", "H 0.348 2.453 -0.883", "H 0.444 3.801 -0.133", "H -1.466 -1.070 -1.616", "H -1.737 -1.586 -0.186"]}, "run_times": ["search by a learned potential (OrbMol-v2) plus a model of solvation (25 atoms): 593 s on 32 vCPUs (AMD EPYC).", "convergence of saddles, with the descents to their ends, by B3LYP-D4 in C-PCM water, in PySCF, 15 runs (25 atoms): 112 to 1,589 s each on 16 vCPUs (AMD EPYC).", "relaxation of the lowest candidates by B3LYP-D4 in C-PCM water, in PySCF, 11 runs (25 atoms): 59 to 726 s each on 16 vCPUs (AMD EPYC, Intel Xeon).", "vibrations by B3LYP-D4 in C-PCM water, in PySCF, 19 runs (25 atoms): 578 to 977 s each on 32 vCPUs (AMD EPYC, Intel Xeon).", "def2-TZVPD single points in PySCF, in four functionals in SMD water, and in ωB97M-V also in C-PCM and a vacuum, 21 runs (25 atoms): 578 to 1,263 s each on 8 vCPUs (AMD EPYC, Intel Xeon).", "search by a learned potential (OrbMol-v2) plus a model of solvation, 4 runs (12 to 25 atoms): 103 to 938 s each on 16 vCPUs (AMD EPYC, Intel Xeon).", "relaxed scan of a bond by B3LYP-D4 in C-PCM water, in PySCF (25 atoms): 611 s on 16 vCPUs (Intel Xeon).", "relaxation of the lowest candidates by B3LYP-D4 in C-PCM water, in PySCF (13 atoms): 231 s on 8 vCPUs (AMD EPYC).", "vibrations by B3LYP-D4 in C-PCM water, in PySCF (13 atoms): 226 s on 16 vCPUs (AMD EPYC).", "relaxation of the lowest candidates by B3LYP-D4 in C-PCM water, in PySCF, 7 runs (2 to 12 atoms): 12 to 130 s each on 4 vCPUs (AMD EPYC, Intel Xeon).", "vibrations by B3LYP-D4 in C-PCM water, in PySCF, 6 runs (2 to 12 atoms): 7 to 189 s each on 4 vCPUs (AMD EPYC, Intel Xeon).", "def2-TZVPD single points in PySCF, in four functionals in SMD water, and in ωB97M-V also in C-PCM and a vacuum, 6 runs (2 to 13 atoms): 11 to 304 s each on 4 vCPUs (AMD EPYC, Intel Xeon).", "search by a learned potential (OrbMol-v2) plus a model of solvation, 3 runs (2 to 9 atoms): 11 to 198 s each on 4 vCPUs (AMD EPYC, Intel Xeon)."]}